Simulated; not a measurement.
{"formula": "MoPt6In", "space_group": "P4/mmm", "property": "plasma frequency and Fermi velocity", "method": {"name": "r²SCAN", "program": "The DFT code and BoltzTraP2 26.3.1", "known_error": "In our tests on 28 metals, its plasma frequencies missed the measured ones by 13% in the median and were mostly too high, most of all in the magnets Fe and FeSn, at 1.7 and 2.6 times the measured."}, "notes": ["BoltzTraP2 interpolated the bands from 165 irreducible k-points. The sums over the Fermi surface are at 300 K, without spin–orbit coupling. The plasma frequency is Drude's, unscreened. All electrons are taken to have one mean free path λ, which isn't calculated. Correlations that make electrons heavier are left out.", "These are the figures of the magnetic order that is given, and can change much with that order.", "The remaining notes are on the crystal's structure and ground state.", "r²SCAN can give a metal moments that are too large, or that the real one lacks, and can choose the wrong order."], "caution": "The crystal's structure or ground state is in some doubt; see the notes after the results.", "values": {"plasma_frequency_eV": 3.02, "rms_fermi_velocity_1e5_m_per_s": 3.16, "resistivity_times_mean_free_path_1e-16_ohm_m2": 19.6, "lowest_plasma_frequency_eV": 2.32, "highest_plasma_frequency_eV": 3.32, "resistivity_times_mean_free_path_along_best_axis_1e-16_ohm_m2": 17.0, "resistivity_times_mean_free_path_along_worst_axis_1e-16_ohm_m2": 28.1, "spin_polarisation_of_current_percent": 54}, "structure": {"cell": {"a": 3.971, "c": 7.992}, "sites": [["Mo", "1a", 0, 0, 0], ["Pt", "1c", 0.5, 0.5, 0], ["Pt", "1d", 0.5, 0.5, 0.5], ["Pt", "4i", 0, 0.5, 0.2383], ["In", "1b", 0, 0, 0.5]], "relaxed_in": "r²SCAN", "starting_structure": "a calculated one from the Alexandria database"}, "ground_state": {"method": "r²SCAN", "program": "dft", "energy_above_hull_meV_per_atom": 20, "magnetic_order": "ferromagnetic", "kind_of_order_is_decided_in_this_method": false}, "notes_on_the_results": {"notes": ["The plasma frequency is 3.32 eV in the ab plane and 2.32 along c, with a root mean square of 3.02.", "The resistivity times λ is 17.0 × 10⁻¹⁶ Ω m² in the ab plane and 28.1 along c, with a harmonic mean of 19.6.", "The mean plasma frequency is 2.65 eV for the majority spin and 1.45 eV for the minority spin, which add in squares. In these sums the two spins have 0.43 and 0.12 states per eV and atom, with root-mean-square velocities of 3.14 and 3.23 × 10⁵ m/s. With one relaxation time, the current's spin polarisation is 54%, in favour of the majority spin.", "The remaining notes are on the crystal's structure and ground state.", "The magnetic order is undecided, since the lowest states are too close to rank with confidence."]}, "run_times": {"this_property": ["r²SCAN single point with band energies, 3 runs (8 atoms, 1,024 k-points, spin-polarised): from 17 s (bands at 72 k-points) to 30 s (bands at 320 k-points) on 16 vCPUs (AMD EPYC), summing to 66 s.", "BoltzTraP2, band interpolation and Boltzmann transport, 2 runs (8 atoms, 18 bands): 7 s (72 irreducible k-points) and 8 s (165 irreducible k-points) on 4 vCPUs (AMD EPYC).", "Together these used 19 vCPU-minutes."]}}